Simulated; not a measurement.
{"formula": "K5CmMo4O16", "space_group": "P2/m", "property": "refractive index and optical absorption", "method": {"name": "r²SCAN by independent particles, moved to HSE06's gap, without excitons, local fields, phonons or spin–orbit coupling", "program": "dft", "known_error": "We have no test on magnets, and in our tests on 54 other crystals with direct gaps over 1.2 eV, it missed the refractive index measured below the gap by 3% on average."}, "notes": ["In a magnet one shift for all transitions is crude, and those within an ion's own shell, which colour many such crystals, are missing. If p, d or f levels of Cm form a band edge, spin–orbit coupling mixes them, which can brighten a weak or forbidden transition, though not one that parity forbids, and can shrink the spread between polarisations. r²SCAN misplaces the f levels of Cm, so the transitions from or to them are unreliable.", "Spin–orbit coupling, which is left out, narrows the band gap by an estimated 0.53 eV, and may move the onsets by as much.", "The onsets share the error of HSE06's gap. We have no test on such magnets, and in our tests on four magnetic dioxides of actinides HSE06 missed the measured gap by 0.3 eV on average.", "Coordinates of k are in the reciprocal axes of the conventional cell.", "The remaining notes are on the crystal's structure and ground state.", "Nearly all the compounds of Cm from which the hull is built are copies of like elements' compounds, so a missing competing phase is likelier than usual.", "In a wide-gap oxide of Ti, V, Nb, Ta, Mo or W, the gap in r²SCAN is typically 0 to 15% below the measured edge of absorption, by our tests.", "With spin–orbit coupling a gap in r²SCAN is usually too narrow, so it needn't be nearer the real one than the gap without.", "r²SCAN can choose the wrong magnetic order, or give one to a crystal that really has none."], "caution": "The crystal's structure or ground state is in some doubt; see the notes after the results.", "values": {"refractive_index_at_long_wavelengths": 1.84, "electronic_permittivity": 3.39, "refractive_index_at_589_nm": 1.88, "refractive_index_at_589_nm_by_polarisation": {"at 51° from c": 1.87, "along b": 1.87, "at 35° from a": 1.9}, "birefringence_at_long_wavelengths": 0.03, "birefringence_at_589_nm": 0.031, "abbe_number": 35, "onset_of_direct_absorption_at_1_per_μm_eV": 5.14, "onset_above_band_gap_eV": 0.14, "onset_of_direct_absorption_at_10_per_μm_eV": 5.38, "direct_absorption_at_589_nm_per_μm": 0, "efficiency_of_an_ideal_solar_cell_0.5_μm_thick_by_direct_absorption_percent": 0.0}, "structure": {"cell": {"a": 7.794, "b": 6.08, "c": 9.595, "beta": 106.03}, "sites": [["K", "1a", 0, 0, 0], ["K", "2m", 0.4197, 0, 0.8134], ["K", "2n", 0.1525, 0.5, 0.7107], ["Cm", "1h", 0.5, 0.5, 0.5], ["Mo", "2m", 0.1886, 0, 0.4073], ["Mo", "2n", 0.2844, 0.5, 0.0937], ["O", "2m", 0.0451, 0, 0.6592], ["O", "2m", 0.2748, 0, 0.2594], ["O", "2n", 0.0961, 0.5, 0.159], ["O", "2n", 0.4792, 0.5, 0.251], ["O", "4o", 0.2758, 0.2444, 0.5086], ["O", "4o", 0.2868, 0.2674, 0.9854]], "relaxed_in": "r²SCAN", "starting_structure": "a guess, made by putting other elements into another crystal's structure, with its cell estimated from like compounds, by learned potentials and a fit to DFT's volumes"}, "ground_state": {"method": "r²SCAN", "program": "dft", "energy_above_hull_meV_per_atom": 4, "magnetic_order": "ferromagnetic", "kind_of_order_is_decided_in_this_method": false}, "notes_on_the_results": {"notes": ["Every transition is moved up by 1.43 eV, which makes the least direct gap 5.07 eV, as in HSE06. The band gap in HSE06 is 5.01 eV, and without phonons nothing is absorbed between the two.", "The transition across r²SCAN's least direct gap, at the zone-boundary point k = (0, 0.5, 0), is weak: its Kane energy 2|p|²/m is 0.01 eV, as a mean over polarisations. The first transition at that point whose mean Kane energy is 1 eV or more lies 1.20 eV higher.", "Some polarisation reaches 1 per μm at 5.13 eV, and at 5.34 eV all of them do, a spread of 0.21 eV. The first polarisation lies along b and the last at 10° from c, 90° apart.", "Up to 12 eV, the mean ε₂, smoothed by 0.1 eV, has peaks of 0.71 at 5.4 eV, 5.7 at 6.7 eV and 5.4 at 9.9 eV.", "The remaining notes are on the crystal's structure and ground state.", "The magnetic order is undecided, since the lowest states are too close to rank with confidence.", "The gap depends on the order: in r²SCAN and on the same k-points, another state, with opposed spins and no net moment, has a gap that is 0.07 eV wider."]}, "run_times": {"this_property": ["HSE06 single point with band energies (26 atoms, 12 k-points, bands at 6 k-points, spin-polarised): 4.3 min on 16 vCPUs (Intel Xeon).", "r²SCAN single point with independent-particle optics, 2 runs (26 atoms, 90 k-points, spin-polarised): 2.1 min (1 k-point for the optics, 81 empty bands) and 16 min (121 empty bands, k·p interpolation between the k-points) on 16 vCPUs.", "Together these used 6.1 vCPU-hours."]}}